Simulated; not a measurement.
{"material": "WRh₃ on SiGe(001)", "family": "metallic compounds on silicon and germanium", "design": {"semiconductor": "SiGe", "face": "(001)", "contact": "WRh3"}, "name": "WRh₃ on SiGe(001)", "semiconductor": "SiGe", "semiconductor_face": "(001)", "contact": "WRh3", "contact_structure": "relaxed from COD 1523678", "contact_space_group": "P6_3/mmc", "spin": "none, so any magnetic order is left out", "terminating_element": null, "segregated_element": null, "method": "Periodic cells of alternating semiconductor and contact, each with two interfaces and its own orientation of the contact, which takes the strain. The learned potential PET-MAD chose each cell's endings and arrangement. Our DFT code then relaxed all but the semiconductor's middle in r²SCAN (PAW, 480 eV). A barrier joins r²SCAN's Fermi level to the bulk's HSE06 band edges through the electrostatic potential in that middle, with spin–orbit coupling in the valence edge. It and the interface energy are means of the cell's two interfaces. The interface energy is against the bulk semiconductor and the strained contact, whose strain energy is the learned potential's, at the chemical potentials given, which are in the middle of any range that is left free, and against the pure element for any added atoms. That with no reservoir has each cell at the potentials that favour it least, of those that the two crystals allow. A relaxation has settled once its forces are under 0.12 eV/Å and the next step promises under 0.03 eV, or once they are under 0.35 eV/Å and two steps have gained under 0.03 eV.", "check_against_measurements": {"summary": "This method failed its comparison with measurements on such contacts. Against published barriers of 12 compound contacts on Si and Ge, half of them sputtered nitrides and most with one reading, it was 0.30 eV off (root mean square). The difference between two contacts was 0.36 eV off, which is worse than the 0.26 eV of predicting none, and had the right sign in only 7 of 18 pairs that differ by 0.2 eV or more. Three of the nitrides, including the worst miss, had an amorphous layer at the interface, which the calculation lacks, but it fails without them too. SiGe and interface energies are unchecked. So these values are this method's, and aren't known to be a real contact's.", "properties": {}}, "notes": ["every interface is clean and at 0 K; the search lets the outer 3 to 4 Å of each crystal mix, which for a reactive metal can take up most or all of the contact, as that may be only 11 Å thick", "the search is short and can miss the lowest arrangement, and the barriers have no image lowering or band bending", "the k-mesh is shifted to leave out the zone's centre, so states at a band's very edge aren't sampled; a negative barrier means that the Fermi level lies in the band, and its size is rough", "VASP supplied the band edges' small steps from the k-mesh to the true extrema, and the spin–orbit shift", "SiGe is an ordered crystal, which stands for the alloy with equal parts"], "caution": "Some of these results are doubtful; see the notes after them.", "electron_barrier_eV": 0.74, "hole_barrier_eV": 0.29, "hse06_band_gap_eV": 1.03, "interface_energy_J_per_m2": -0.42, "interface_energy_with_no_reservoir_J_per_m2": -0.15, "values_are": "means over the cells", "cells_without_a_result": 0, "barrier_standard_error_eV": 0.08, "barrier_standard_error_is": "from the 0.14 eV by which such a contact's cells usually scatter", "chemical_potentials_against_the_elements_eV": {"Si": 0.01, "Ge": 0.01, "W": -0.57, "Rh": -0.18}, "cells": [{"contact_face": "(10-10)", "contact_strains_percent": [1.4, -4.2], "area_angstrom2": 92.2, "formula": "Ge54Rh68Si59W16", "electron_barrier_eV": 0.65, "hole_barrier_eV": 0.39, "interface_energy_J_per_m2": -0.57, "k_mesh": [6, 2, 1], "largest_force_eV_per_angstrom": 0.066, "relaxation_settled": true, "thickest_mixed_layer_angstrom": 2.7, "contact_atoms": 84, "contact_atoms_over_3.6_angstrom_from_the_semiconductors": 32, "structure_from_the_learned_potential": {"lattice_angstrom": [[3.921, 3.921, 0.0], [-11.762, 11.762, 0.0], [3.321, -3.22, 37.243]], "species": ["Rh", "Rh", "W", "W", "Rh", "Rh", "W", "W", "Rh", "Rh", "Rh", "Rh", "Rh", "Rh", "Rh", "Rh", "Rh", "Rh", "Si", "Rh", "Rh", "Ge", "Si", "Si", "Si", "Si", "Rh", "Rh", "Rh", "Rh", "Ge", "Ge", "Rh", "Ge", "Rh", "Ge", "Ge", "Si", "Si", "Si", "Si", "Si", "Si", "Ge", "Ge", "Ge", "Ge", "Ge", "Ge", "Si", "Si", "Si", "Si", "Si", "Si", "Ge", "Ge", "Ge", "Ge", "Ge", "Ge", "Si", "Si", "Si", "Si", "Si", "Si", "Ge", "Ge", "Ge", "Ge", "Ge", "Ge", "Si", "Si", "Si", "Si", "Si", "Si", "Ge", "Ge", "Ge", "Ge", "Ge", "Ge", "Si", "Si", "Si", "Si", "Si", "Si", "Ge", "Ge", "Ge", "Ge", "Ge", "Ge", "Si", "Si", "Si", "Si", "Si", "Si", "Ge", "Ge", "Ge", "Ge", "Ge", "Ge", "Si", "Si", "Si", "Si", "Si", "Si", "Ge", "Ge", "Ge", "Ge", "Ge", "Ge", "Si", "Si", "Si", "Si", "Si", "Ge", "Ge", "Ge", "Rh", "Rh", "Rh", "Ge", "Rh", "Rh", "Rh", "Si", "Rh", "Si", "Si", "Si", "Si", "Rh", "Rh", "Rh", "Ge", "Ge", "Si", "Si", "Rh", "Rh", "Rh", "Rh", "Rh", "Rh", "Rh", "Rh", "W", "Rh", "W", "Rh", "W", "Rh", "Rh", "W", "Rh", "Rh", "Rh", "Rh", "W", "W", "W", "W", "Rh", "Rh", "Rh", "Rh", "Rh", "Rh", "Rh", "Rh", "Rh", "Rh", "Rh", "Rh", "Rh", "Rh", "Rh", "Rh", "W", "W", "W", "W", "Rh", "Rh", "Rh", "Rh"], "cartesian_positions_angstrom": [[-7.389, 13.203, -14.7], [-4.364, 10.34, -14.681], [-9.278, 11.275, -14.707], [-6.397, 8.344, -14.69], [-1.484, 7.368, -14.65], [1.495, 4.4, -14.663], [-3.41, 5.386, -14.647], [-0.5, 2.461, -14.652], [-6.831, 10.704, -13.898], [-8.849, 8.92, -13.892], [-5.867, 5.918, -13.87], [-9.808, 13.695, -13.881], [-1.015, 4.873, -13.859], [-2.895, 2.971, -13.858], [-3.961, 7.88, -13.853], [-11.714, 11.734, -13.862], [-7.386, 7.585, -12.042], [-8.295, 12.027, -12.043], [-5.879, 11.77, -12.037], [0.589, 3.356, -11.977], [-0.585, 8.408, -11.972], [-0.0, 5.886, -11.958], [-2.933, 8.849, -11.933], [-8.825, 14.687, -11.943], [-10.684, 12.648, -11.918], [-4.994, 6.971, -11.908], [-1.343, 1.365, -11.867], [-2.58, 6.485, -11.86], [-6.478, 14.168, -11.658], [-5.287, 9.37, -11.66], [-7.844, 9.806, -10.898], [-8.168, 13.247, -9.96], [-2.931, 3.007, -9.957], [-3.599, 10.284, -9.957], [-0.994, 4.838, -9.958], [-0.351, 2.379, -9.884], [-3.572, 5.468, -9.88], [-1.378, 7.154, -9.835], [1.375, 4.615, -9.837], [-5.904, 13.716, -9.223], [-5.858, 9.808, -9.224], [1.642, 1.787, -8.668], [-5.564, 6.057, -8.662], [-5.883, 11.763, -7.796], [-1.957, 3.921, -7.772], [-1.928, 7.914, -7.58], [1.93, 3.85, -7.585], [-9.844, 11.529, -7.548], [-5.838, 8.078, -7.547], [-7.878, 7.859, -6.284], [-7.808, 11.745, -6.283], [0.07, 7.85, -6.271], [-3.891, 7.868, -6.214], [-0.03, -0.026, -6.214], [-0.066, 3.914, -6.271], [-7.841, 9.802, -4.852], [-7.841, 13.722, -4.852], [-3.921, 5.881, -4.852], [-3.921, 9.802, -4.852], [0.0, 1.96, -4.852], [0.0, 5.881, -4.852], [-5.881, 5.881, -3.465], [-5.881, 9.802, -3.465], [1.96, 5.881, -3.465], [-1.96, 5.881, -3.465], [-9.802, 9.802, -3.465], [1.96, 1.96, -3.465], [-5.881, 7.841, -2.079], [-5.881, 11.762, -2.079], [-1.96, 3.921, -2.079], [-1.96, 7.841, -2.079], [-9.802, 11.762, -2.079], [1.96, 3.921, -2.079], [0.0, 7.841, -0.693], [-3.921, 7.841, -0.693], [0.0, 0.0, -0.693], [0.0, 3.921, -0.693], [-3.921, 11.762, -0.693], [-7.841, 11.762, -0.693], [-3.921, 5.881, 0.693], [-3.921, 9.802, 0.693], [0.0, 1.96, 0.693], [0.0, 5.881, 0.693], [-7.841, 9.802, 0.693], [-7.841, 13.722, 0.693], [1.96, 5.881, 2.079], [-1.96, 5.881, 2.079], [-9.802, 9.802, 2.079], [1.96, 1.96, 2.079], [-5.881, 5.881, 2.079], [-5.881, 9.802, 2.079], [-1.96, 3.921, 3.465], [-1.96, 7.841, 3.465], [-9.802, 11.762, 3.465], [1.96, 3.921, 3.465], [-5.881, 7.841, 3.465], [-5.881, 11.762, 3.465], [0.0, 0.0, 4.852], [0.0, 3.921, 4.852], [-3.921, 11.762, 4.852], [-7.841, 11.762, 4.852], [0.0, 7.841, 4.852], [-3.921, 7.841, 4.852], [-0.036, 1.955, 6.225], [-0.013, 5.867, 6.28], [-7.895, 9.818, 6.248], [-7.791, 13.725, 6.24], [-3.882, 5.854, 6.245], [-3.894, 9.819, 6.238], [-9.796, 13.695, 7.517], [-5.906, 9.851, 7.558], [-1.908, 9.786, 7.636], [-1.968, 5.725, 7.719], [-1.969, 1.959, 7.687], [-9.812, 9.897, 7.758], [1.941, 3.834, 8.885], [-5.791, 7.911, 8.906], [-1.98, 7.765, 8.945], [-5.922, 11.776, 8.99], [-9.807, 11.932, 9.127], [-1.913, 3.783, 9.294], [-3.891, 11.576, 10.287], [0.306, 3.094, 10.448], [-0.152, 7.651, 10.472], [-3.684, 8.38, 10.532], [-8.033, 12.604, 10.609], [-8.3, 15.059, 10.806], [-8.107, 9.942, 11.272], [-4.842, 5.875, 11.354], [-5.898, 8.691, 11.359], [-10.519, 12.802, 11.495], [-6.106, 11.569, 11.542], [-0.73, 5.082, 11.716], [-3.302, 10.204, 12.084], [1.325, 3.798, 12.506], [-3.429, 7.492, 12.699], [-0.839, 1.505, 12.724], [-0.544, 7.345, 12.772], [-9.278, 11.163, 13.13], [-3.09, 5.285, 13.24], [-6.919, 12.939, 13.266], [-5.62, 7.717, 13.408], [-7.699, 15.187, 13.58], [-1.581, 3.537, 13.653], [-7.251, 9.69, 13.656], [-5.125, 11.002, 13.748], [-9.598, 13.607, 13.793], [0.671, 5.612, 13.95], [-2.054, 8.896, 14.024], [-2.035, 6.145, 15.129], [-8.006, 11.945, 15.137], [-6.947, 7.057, 15.163], [-9.786, 9.947, 15.202], [-3.948, 4.204, 15.313], [-1.118, 1.291, 15.291], [-5.02, 8.969, 15.295], [0.813, 3.196, 15.32], [-10.465, 12.406, 16.118], [-8.398, 14.438, 16.135], [-4.454, 6.58, 16.191], [-5.502, 11.453, 16.203], [-1.532, 3.707, 16.27], [0.353, 5.642, 16.275], [-2.548, 8.542, 16.271], [-7.44, 9.534, 16.254], [-6.003, 8.023, 17.717], [-8.936, 11.014, 17.701], [-0.09, 2.169, 17.738], [-3.02, 5.137, 17.757], [-4.039, 10.022, 17.772], [-6.975, 12.963, 17.718], [1.868, 4.125, 17.712], [-1.08, 7.09, 17.807], [-8.46, 8.553, 18.556], [-11.38, 11.483, 18.54], [-2.535, 2.662, 18.582], [-5.492, 5.608, 18.556], [-6.489, 10.51, 18.557], [-9.406, 13.453, 18.523], [-0.571, 4.628, 18.604], [-3.548, 7.567, 18.564], [-6.986, 7.062, 20.162], [-9.932, 10.013, 20.172], [-1.08, 1.179, 20.192], [-4.02, 4.137, 20.173], [-5.011, 9.041, 20.16], [-7.946, 11.994, 20.174], [0.905, 3.154, 20.186], [-2.048, 6.12, 20.19], [-5.505, 11.488, 20.962], [-8.437, 14.426, 21.052], [0.4, 5.611, 20.98], [-2.554, 8.553, 21.028], [-7.473, 9.525, 20.954], [-10.394, 12.462, 20.964], [-1.559, 3.649, 20.974], [-4.52, 6.588, 20.931]]}, "structure_relaxed_in_r2scan": {"lattice_angstrom": [[3.921, 3.921, 0.0], [-11.762, 11.762, 0.0], [3.321, -3.306, 37.108]], "species": ["Rh", "Rh", "W", "W", "Rh", "Rh", "W", "W", "Rh", "Rh", "Rh", "Rh", "Rh", "Rh", "Rh", "Rh", "Rh", "Rh", "Si", "Rh", "Rh", "Ge", "Si", "Si", "Si", "Si", "Rh", "Rh", "Rh", "Rh", "Ge", "Ge", "Rh", "Ge", "Rh", "Ge", "Ge", "Si", "Si", "Si", "Si", "Si", "Si", "Ge", "Ge", "Ge", "Ge", "Ge", "Ge", "Si", "Si", "Si", "Si", "Si", "Si", "Ge", "Ge", "Ge", "Ge", "Ge", "Ge", "Si", "Si", "Si", "Si", "Si", "Si", "Ge", "Ge", "Ge", "Ge", "Ge", "Ge", "Si", "Si", "Si", "Si", "Si", "Si", "Ge", "Ge", "Ge", "Ge", "Ge", "Ge", "Si", "Si", "Si", "Si", "Si", "Si", "Ge", "Ge", "Ge", "Ge", "Ge", "Ge", "Si", "Si", "Si", "Si", "Si", "Si", "Ge", "Ge", "Ge", "Ge", "Ge", "Ge", "Si", "Si", "Si", "Si", "Si", "Si", "Ge", "Ge", "Ge", "Ge", "Ge", "Ge", "Si", "Si", "Si", "Si", "Si", "Ge", "Ge", "Ge", "Rh", "Rh", "Rh", "Ge", "Rh", "Rh", "Rh", "Si", "Rh", "Si", "Si", "Si", "Si", "Rh", "Rh", "Rh", "Ge", "Ge", "Si", "Si", "Rh", "Rh", "Rh", "Rh", "Rh", "Rh", "Rh", "Rh", "W", "Rh", "W", "Rh", "W", "Rh", "Rh", "W", "Rh", "Rh", "Rh", "Rh", "W", "W", "W", "W", "Rh", "Rh", "Rh", "Rh", "Rh", "Rh", "Rh", "Rh", "Rh", "Rh", "Rh", "Rh", "Rh", "Rh", "Rh", "Rh", "W", "W", "W", "W", "Rh", "Rh", "Rh", "Rh"], "cartesian_positions_angstrom": [[-7.395, 13.178, -14.563], [-4.368, 10.355, -14.521], [-9.294, 11.272, -14.609], [-6.392, 8.344, -14.572], [-1.48, 7.375, -14.537], [1.488, 4.382, -14.569], [-3.407, 5.376, -14.551], [-0.505, 2.455, -14.578], [-6.838, 10.684, -13.78], [-8.85, 8.937, -13.778], [-5.857, 5.928, -13.776], [-9.822, 13.678, -13.808], [-1.02, 4.858, -13.799], [-2.885, 2.969, -13.799], [-3.954, 7.884, -13.754], [-11.725, 11.72, -13.782], [-7.362, 7.592, -12.008], [-8.328, 12.023, -12.017], [-5.882, 11.767, -11.942], [0.576, 3.336, -11.904], [-0.568, 8.418, -11.893], [0.001, 5.879, -11.912], [-2.879, 8.827, -11.847], [-8.878, 14.69, -11.874], [-10.71, 12.659, -11.844], [-4.972, 6.946, -11.816], [-1.354, 1.356, -11.815], [-2.563, 6.48, -11.801], [-6.558, 14.184, -11.607], [-5.206, 9.348, -11.605], [-7.848, 9.808, -10.823], [-8.197, 13.187, -9.892], [-2.906, 2.994, -9.903], [-3.569, 10.341, -9.885], [-1.004, 4.835, -9.906], [-0.395, 2.394, -9.82], [-3.516, 5.438, -9.807], [-1.352, 7.142, -9.79], [1.362, 4.607, -9.802], [-5.931, 13.697, -9.205], [-5.846, 9.826, -9.21], [1.606, 1.78, -8.61], [-5.526, 6.055, -8.611], [-5.881, 11.76, -7.775], [-1.96, 3.915, -7.713], [-1.94, 7.907, -7.57], [1.941, 3.851, -7.575], [-9.834, 11.507, -7.538], [-5.85, 8.093, -7.542], [-7.868, 7.854, -6.268], [-7.813, 11.749, -6.267], [0.044, 7.852, -6.252], [-3.899, 7.876, -6.211], [-0.022, -0.036, -6.21], [-0.042, 3.91, -6.253], [-7.841, 9.802, -4.852], [-7.841, 13.722, -4.852], [-3.921, 5.881, -4.852], [-3.921, 9.802, -4.852], [0.0, 1.96, -4.852], [0.0, 5.881, -4.852], [-5.881, 5.881, -3.465], [-5.881, 9.802, -3.465], [1.96, 5.881, -3.465], [-1.96, 5.881, -3.465], [-9.802, 9.802, -3.465], [1.96, 1.96, -3.465], [-5.881, 7.841, -2.079], [-5.881, 11.762, -2.079], [-1.96, 3.921, -2.079], [-1.96, 7.841, -2.079], [-9.802, 11.762, -2.079], [1.96, 3.921, -2.079], [0.0, 7.841, -0.693], [-3.921, 7.841, -0.693], [0.0, 0.0, -0.693], [0.0, 3.921, -0.693], [-3.921, 11.762, -0.693], [-7.841, 11.762, -0.693], [-3.921, 5.881, 0.693], [-3.921, 9.802, 0.693], [0.0, 1.96, 0.693], [0.0, 5.881, 0.693], [-7.841, 9.802, 0.693], [-7.841, 13.722, 0.693], [1.96, 5.881, 2.079], [-1.96, 5.881, 2.079], [-9.802, 9.802, 2.079], [1.96, 1.96, 2.079], [-5.881, 5.881, 2.079], [-5.881, 9.802, 2.079], [-1.96, 3.921, 3.465], [-1.96, 7.841, 3.465], [-9.802, 11.762, 3.465], [1.96, 3.921, 3.465], [-5.881, 7.841, 3.465], [-5.881, 11.762, 3.465], [0.0, 0.0, 4.852], [0.0, 3.921, 4.852], [-3.921, 11.762, 4.852], [-7.841, 11.762, 4.852], [0.0, 7.841, 4.852], [-3.921, 7.841, 4.852], [-0.029, 1.959, 6.216], [-0.021, 5.865, 6.269], [-7.884, 9.822, 6.238], [-7.795, 13.727, 6.23], [-3.896, 5.849, 6.24], [-3.895, 9.822, 6.232], [-9.796, 13.707, 7.511], [-5.9, 9.85, 7.558], [-1.92, 9.758, 7.626], [-1.978, 5.71, 7.698], [-1.967, 1.947, 7.647], [-9.802, 9.924, 7.728], [1.969, 3.849, 8.881], [-5.735, 7.904, 8.903], [-1.977, 7.736, 8.938], [-5.895, 11.812, 8.95], [-9.773, 11.951, 9.128], [-1.897, 3.749, 9.257], [-3.841, 11.536, 10.244], [0.337, 3.122, 10.434], [-0.13, 7.619, 10.437], [-3.681, 8.319, 10.515], [-7.962, 12.636, 10.548], [-8.235, 15.066, 10.755], [-8.043, 9.972, 11.411], [-4.855, 5.756, 11.366], [-5.906, 8.684, 11.362], [-10.491, 12.813, 11.478], [-5.969, 11.748, 11.466], [-0.722, 4.946, 11.851], [-3.269, 10.166, 12.021], [1.465, 3.762, 12.469], [-3.548, 7.459, 12.713], [-0.799, 1.507, 12.762], [-0.599, 7.266, 12.748], [-9.251, 11.115, 13.224], [-3.227, 5.226, 13.262], [-6.938, 12.852, 13.322], [-5.745, 7.732, 13.395], [-7.642, 15.17, 13.574], [-1.706, 3.484, 13.7], [-7.026, 9.86, 13.691], [-4.949, 11.149, 13.731], [-9.557, 13.584, 13.798], [0.658, 5.508, 13.967], [-2.119, 8.724, 14.076], [-2.082, 6.071, 15.065], [-8.009, 11.859, 15.22], [-6.86, 6.885, 15.194], [-9.81, 9.872, 15.258], [-3.957, 4.149, 15.345], [-1.141, 1.266, 15.271], [-4.975, 8.848, 15.276], [0.764, 3.117, 15.289], [-10.493, 12.335, 16.13], [-8.444, 14.395, 16.071], [-4.406, 6.497, 16.253], [-5.463, 11.322, 16.164], [-1.533, 3.66, 16.292], [0.321, 5.576, 16.284], [-2.531, 8.41, 16.327], [-7.468, 9.373, 16.216], [-6.013, 7.925, 17.71], [-8.94, 10.914, 17.681], [-0.106, 2.092, 17.716], [-3.029, 5.029, 17.812], [-4.036, 9.918, 17.801], [-6.98, 12.864, 17.672], [1.85, 4.046, 17.714], [-1.074, 6.996, 17.866], [-8.474, 8.456, 18.521], [-11.386, 11.391, 18.471], [-2.528, 2.578, 18.58], [-5.492, 5.524, 18.58], [-6.502, 10.401, 18.488], [-9.409, 13.364, 18.467], [-0.576, 4.53, 18.602], [-3.563, 7.466, 18.572], [-7.0, 6.98, 20.163], [-9.944, 9.92, 20.129], [-1.072, 1.084, 20.166], [-4.007, 4.05, 20.195], [-5.033, 8.951, 20.149], [-7.951, 11.9, 20.119], [0.912, 3.058, 20.168], [-2.051, 6.02, 20.209], [-5.526, 11.398, 20.922], [-8.439, 14.329, 21.022], [0.411, 5.513, 20.967], [-2.558, 8.464, 21.014], [-7.493, 9.441, 20.926], [-10.39, 12.365, 20.932], [-1.542, 3.55, 20.973], [-4.527, 6.505, 20.948]]}}, {"contact_face": "(10-10)", "contact_strains_percent": [3.4, -6.0], "area_angstrom2": 92.2, "formula": "Ge47Rh65Si55W16", "electron_barrier_eV": 0.77, "hole_barrier_eV": 0.26, "interface_energy_J_per_m2": -0.67, "rough_electron_barriers_at_the_semiconductors_upper_and_lower_faces_from_the_field_in_its_middle_eV": [0.85, 0.69], "depth_of_the_deepest_atom_whose_bonding_differs_from_the_bulks_angstrom": 5.5, "k_mesh": [4, 4, 1], "largest_force_eV_per_angstrom": 0.049, "relaxation_settled": true, "thickest_mixed_layer_angstrom": 3.9, "contact_atoms": 81, "contact_atoms_over_3.6_angstrom_from_the_semiconductors": 30, "structure_from_the_learned_potential": {"lattice_angstrom": [[3.921, 7.841, 0.0], [-7.841, 7.841, 0.0], [-3.746, 1.35, 34.136]], "species": ["Rh", "W", "Rh", "Rh", "Rh", "W", "W", "W", "Rh", "Rh", "Rh", "Rh", "Rh", "Rh", "Rh", "Rh", "Si", "Si", "Si", "Ge", "Rh", "Rh", "Si", "Si", "Si", "Rh", "Rh", "Ge", "Rh", "Rh", "Rh", "Rh", "Ge", "Si", "Si", "Si", "Ge", "Si", "Ge", "Si", "Si", "Ge", "Ge", "Ge", "Ge", "Ge", "Ge", "Si", "Si", "Si", "Si", "Si", "Si", "Ge", "Ge", "Ge", "Ge", "Ge", "Ge", "Si", "Si", "Si", "Si", "Si", "Si", "Ge", "Ge", "Ge", "Ge", "Ge", "Ge", "Si", "Si", "Si", "Si", "Si", "Si", "Ge", "Ge", "Ge", "Ge", "Ge", "Ge", "Si", "Si", "Si", "Si", "Si", "Si", "Ge", "Ge", "Ge", "Ge", "Ge", "Ge", "Si", "Si", "Si", "Si", "Si", "Si", "Ge", "Ge", "Ge", "Ge", "Ge", "Ge", "Si", "Si", "Si", "Si", "Si", "Si", "Ge", "Ge", "Ge", "Rh", "Ge", "Rh", "Rh", "Rh", "Ge", "Ge", "Rh", "Si", "Si", "Si", "Rh", "Rh", "Rh", "Rh", "Si", "Si", "Rh", "Si", "Rh", "Rh", "Rh", "Rh", "Rh", "Rh", "Rh", "Si", "W", "W", "Rh", "Rh", "W", "Rh", "Rh", "W", "Rh", "Rh", "Rh", "Rh", "W", "W", "W", "W", "Rh", "Rh", "Rh", "Rh", "Rh", "Rh", "Rh", "Rh", "Rh", "Rh", "Rh", "Rh", "Rh", "Rh", "Rh", "Rh", "W", "W", "W", "W", "Rh", "Rh", "Rh", "Rh"], "cartesian_positions_angstrom": [[0.153, 4.173, -14.314], [-0.424, 8.979, -14.273], [-4.722, 5.968, -14.233], [-2.887, 9.964, -14.203], [2.045, 8.081, -14.248], [-2.308, 5.15, -14.215], [-3.328, 14.89, -14.19], [-5.281, 10.93, -14.17], [0.333, 1.631, -13.369], [-5.092, 8.449, -13.337], [-1.986, 2.804, -13.365], [-0.069, 6.651, -13.335], [-3.016, 12.495, -13.322], [-2.57, 7.505, -13.178], [-0.643, 11.308, -13.175], [2.323, 5.56, -13.237], [-1.915, 9.657, -12.003], [0.817, 3.893, -12.147], [2.83, 7.853, -12.051], [-5.512, 6.319, -11.93], [-1.281, 5.01, -11.563], [0.448, 8.929, -11.729], [-4.357, 11.697, -11.622], [-3.948, 8.282, -11.26], [-3.06, 3.521, -11.327], [-5.82, 9.991, -11.079], [-3.911, 13.882, -10.883], [0.366, 6.664, -10.748], [-0.991, 2.148, -10.91], [-1.127, 12.271, -10.442], [-1.852, 7.663, -10.217], [-3.144, 10.261, -9.926], [-7.241, 8.27, -10.04], [-2.8, 5.53, -9.632], [-0.668, 9.85, -9.709], [2.172, 5.952, -9.194], [0.289, 3.827, -9.693], [1.632, 9.78, -8.955], [-3.226, 12.558, -8.886], [-5.234, 9.878, -8.811], [-4.89, 5.52, -8.29], [-1.879, 7.885, -7.725], [-2.077, 4.001, -7.716], [2.008, 7.812, -7.63], [-5.738, 7.774, -7.637], [-5.938, 11.839, -7.548], [-2.113, 10.446, -7.494], [0.077, 0.0, -6.277], [-0.119, 3.948, -6.261], [0.045, 7.813, -6.254], [-4.089, 4.011, -6.406], [-3.805, 7.835, -6.225], [-3.881, 11.758, -6.268], [0.0, 1.96, -4.852], [0.0, 5.881, -4.852], [0.0, 9.802, -4.852], [-3.921, 5.881, -4.852], [-3.921, 9.802, -4.852], [-3.921, 13.722, -4.852], [-1.96, 13.722, -3.465], [-5.881, 9.802, -3.465], [1.96, 5.881, -3.465], [1.96, 9.802, -3.465], [-1.96, 5.881, -3.465], [-1.96, 9.802, -3.465], [-5.881, 7.841, -2.079], [1.96, 3.921, -2.079], [1.96, 7.841, -2.079], [-1.96, 3.921, -2.079], [-1.96, 7.841, -2.079], [-1.96, 11.762, -2.079], [-3.921, 3.921, -0.693], [-3.921, 7.841, -0.693], [-3.921, 11.762, -0.693], [0.0, 0.0, -0.693], [0.0, 3.921, -0.693], [0.0, 7.841, -0.693], [-3.921, 5.881, 0.693], [-3.921, 9.802, 0.693], [-3.921, 13.722, 0.693], [0.0, 1.96, 0.693], [0.0, 5.881, 0.693], [0.0, 9.802, 0.693], [1.96, 9.802, 2.079], [-1.96, 5.881, 2.079], [-1.96, 9.802, 2.079], [-5.881, 5.881, 2.079], [-5.881, 9.802, 2.079], [1.96, 5.881, 2.079], [-1.96, 3.921, 3.465], [-1.96, 7.841, 3.465], [-1.96, 11.762, 3.465], [-5.881, 7.841, 3.465], [1.96, 3.921, 3.465], [1.96, 7.841, 3.465], [0.0, 0.0, 4.852], [0.0, 3.921, 4.852], [0.0, 7.841, 4.852], [-3.921, 3.921, 4.852], [-3.921, 7.841, 4.852], [-3.921, 11.762, 4.852], [0.064, 1.98, 6.228], [0.029, 5.859, 6.24], [-0.114, 9.769, 6.198], [-3.852, 5.901, 6.206], [-3.933, 9.833, 6.335], [-3.869, 13.715, 6.23], [1.918, 9.781, 7.409], [-1.838, 13.663, 7.666], [1.927, 5.547, 7.718], [-5.915, 10.024, 7.769], [-1.938, 10.073, 7.788], [-1.898, 5.71, 7.7], [-2.519, 7.715, 8.762], [-2.823, 3.712, 8.808], [-5.81, 7.944, 9.104], [-3.871, 14.035, 8.855], [2.089, 7.886, 8.783], [1.969, 3.936, 9.337], [-1.358, 11.986, 9.14], [0.039, 6.457, 9.592], [-4.115, 10.334, 10.267], [-0.321, 3.989, 10.113], [-1.718, 9.45, 10.214], [-3.95, 5.497, 10.674], [0.667, 8.591, 10.696], [-7.997, 7.54, 10.763], [-6.24, 9.231, 11.283], [-3.873, 7.8, 10.848], [-1.088, 1.887, 11.064], [0.434, 10.974, 11.107], [-1.593, 7.07, 11.317], [1.427, 5.696, 11.372], [-4.121, 12.602, 11.361], [-1.829, 11.778, 11.473], [0.141, 3.99, 12.604], [-3.06, 10.035, 12.65], [-2.354, 5.05, 12.64], [-0.544, 8.823, 12.71], [1.925, 7.751, 12.66], [-4.872, 5.973, 12.778], [-3.371, 14.792, 12.869], [-5.356, 10.935, 12.809], [-5.186, 8.394, 13.576], [1.737, 10.345, 13.446], [0.216, 1.572, 13.651], [-2.729, 7.526, 13.55], [-0.221, 6.388, 13.615], [-0.683, 11.315, 13.628], [2.271, 5.334, 13.67], [-3.063, 12.415, 13.774], [-1.202, 4.424, 15.064], [0.769, 8.415, 15.088], [-4.193, 10.379, 15.09], [-2.121, 14.305, 15.226], [1.201, 3.47, 15.211], [3.211, 7.417, 15.155], [-1.709, 9.39, 15.13], [-3.601, 5.482, 15.067], [0.998, 5.944, 15.987], [-0.984, 1.992, 16.02], [-1.92, 11.818, 16.025], [-3.888, 7.922, 15.985], [-4.352, 12.83, 16.038], [-6.344, 8.898, 15.993], [0.544, 10.87, 15.979], [-1.421, 6.936, 15.926], [-5.372, 10.865, 17.546], [-3.378, 14.794, 17.541], [-0.45, 8.901, 17.54], [-2.387, 4.996, 17.523], [-0.003, 3.974, 17.552], [1.958, 7.878, 17.596], [-2.941, 9.888, 17.531], [-4.868, 5.955, 17.54], [2.22, 5.434, 18.444], [0.256, 1.522, 18.452], [-0.67, 11.363, 18.387], [-2.639, 7.464, 18.398], [-3.166, 12.343, 18.448], [-5.126, 8.408, 18.387], [1.744, 10.361, 18.388], [-0.23, 6.432, 18.432]]}, "structure_relaxed_in_r2scan": {"lattice_angstrom": [[3.921, 7.841, 0.0], [-7.841, 7.841, 0.0], [-3.744, 1.348, 34.151]], "species": ["Rh", "W", "Rh", "Rh", "Rh", "W", "W", "W", "Rh", "Rh", "Rh", "Rh", "Rh", "Rh", "Rh", "Rh", "Si", "Si", "Si", "Ge", "Rh", "Rh", "Si", "Si", "Si", "Rh", "Rh", "Ge", "Rh", "Rh", "Rh", "Rh", "Ge", "Si", "Si", "Si", "Ge", "Si", "Ge", "Si", "Si", "Ge", "Ge", "Ge", "Ge", "Ge", "Ge", "Si", "Si", "Si", "Si", "Si", "Si", "Ge", "Ge", "Ge", "Ge", "Ge", "Ge", "Si", "Si", "Si", "Si", "Si", "Si", "Ge", "Ge", "Ge", "Ge", "Ge", "Ge", "Si", "Si", "Si", "Si", "Si", "Si", "Ge", "Ge", "Ge", "Ge", "Ge", "Ge", "Si", "Si", "Si", "Si", "Si", "Si", "Ge", "Ge", "Ge", "Ge", "Ge", "Ge", "Si", "Si", "Si", "Si", "Si", "Si", "Ge", "Ge", "Ge", "Ge", "Ge", "Ge", "Si", "Si", "Si", "Si", "Si", "Si", "Ge", "Ge", "Ge", "Rh", "Ge", "Rh", "Rh", "Rh", "Ge", "Ge", "Rh", "Si", "Si", "Si", "Rh", "Rh", "Rh", "Rh", "Si", "Si", "Rh", "Si", "Rh", "Rh", "Rh", "Rh", "Rh", "Rh", "Rh", "Si", "W", "W", "Rh", "Rh", "W", "Rh", "Rh", "W", "Rh", "Rh", "Rh", "Rh", "W", "W", "W", "W", "Rh", "Rh", "Rh", "Rh", "Rh", "Rh", "Rh", "Rh", "Rh", "Rh", "Rh", "Rh", "Rh", "Rh", "Rh", "Rh", "W", "W", "W", "W", "Rh", "Rh", "Rh", "Rh"], "cartesian_positions_angstrom": [[0.132, 4.205, -14.317], [-0.441, 8.992, -14.301], [-4.723, 5.958, -14.256], [-2.904, 9.976, -14.235], [2.023, 8.126, -14.277], [-2.33, 5.162, -14.24], [-3.348, 14.893, -14.217], [-5.289, 10.914, -14.192], [0.31, 1.642, -13.396], [-5.126, 8.428, -13.345], [-2.013, 2.824, -13.391], [-0.086, 6.675, -13.323], [-3.046, 12.507, -13.378], [-2.588, 7.518, -13.203], [-0.681, 11.286, -13.139], [2.3, 5.583, -13.303], [-1.964, 9.609, -12.03], [0.841, 3.92, -12.156], [2.769, 7.845, -12.09], [-5.482, 6.24, -11.949], [-1.279, 5.009, -11.62], [0.446, 8.923, -11.774], [-4.272, 11.675, -11.609], [-3.975, 8.255, -11.281], [-3.052, 3.531, -11.344], [-5.832, 10.036, -11.097], [-3.938, 13.916, -10.944], [0.358, 6.657, -10.736], [-0.987, 2.148, -10.976], [-1.065, 12.26, -10.394], [-1.868, 7.65, -10.191], [-3.113, 10.244, -9.92], [-7.2, 8.26, -10.161], [-2.815, 5.503, -9.629], [-0.643, 9.824, -9.741], [2.186, 5.935, -9.192], [0.14, 3.848, -9.647], [1.662, 9.759, -8.982], [-3.259, 12.573, -8.98], [-5.234, 9.881, -8.835], [-4.969, 5.501, -8.247], [-1.89, 7.983, -7.716], [-2.034, 3.995, -7.729], [2.008, 7.794, -7.636], [-5.758, 7.792, -7.64], [-5.907, 11.828, -7.559], [-2.14, 10.556, -7.484], [0.066, 0.003, -6.266], [-0.092, 3.945, -6.25], [0.039, 7.819, -6.256], [-4.036, 4.008, -6.401], [-3.831, 7.845, -6.222], [-3.916, 11.743, -6.205], [0.0, 1.96, -4.852], [0.0, 5.881, -4.852], [0.0, 9.802, -4.852], [-3.921, 5.881, -4.852], [-3.921, 9.802, -4.852], [-3.921, 13.722, -4.852], [-1.96, 13.722, -3.465], [-5.881, 9.802, -3.465], [1.96, 5.881, -3.465], [1.96, 9.802, -3.465], [-1.96, 5.881, -3.465], [-1.96, 9.802, -3.465], [-5.881, 7.841, -2.079], [1.96, 3.921, -2.079], [1.96, 7.841, -2.079], [-1.96, 3.921, -2.079], [-1.96, 7.841, -2.079], [-1.96, 11.762, -2.079], [-3.921, 3.921, -0.693], [-3.921, 7.841, -0.693], [-3.921, 11.762, -0.693], [0.0, 0.0, -0.693], [0.0, 3.921, -0.693], [0.0, 7.841, -0.693], [-3.921, 5.881, 0.693], [-3.921, 9.802, 0.693], [-3.921, 13.722, 0.693], [0.0, 1.96, 0.693], [0.0, 5.881, 0.693], [0.0, 9.802, 0.693], [1.96, 9.802, 2.079], [-1.96, 5.881, 2.079], [-1.96, 9.802, 2.079], [-5.881, 5.881, 2.079], [-5.881, 9.802, 2.079], [1.96, 5.881, 2.079], [-1.96, 3.921, 3.465], [-1.96, 7.841, 3.465], [-1.96, 11.762, 3.465], [-5.881, 7.841, 3.465], [1.96, 3.921, 3.465], [1.96, 7.841, 3.465], [0.0, 0.0, 4.852], [0.0, 3.921, 4.852], [0.0, 7.841, 4.852], [-3.921, 3.921, 4.852], [-3.921, 7.841, 4.852], [-3.921, 11.762, 4.852], [0.068, 1.983, 6.237], [0.051, 5.864, 6.232], [-0.128, 9.767, 6.18], [-3.855, 5.902, 6.217], [-3.906, 9.828, 6.325], [-3.832, 13.724, 6.233], [1.894, 9.786, 7.383], [-1.836, 13.636, 7.671], [1.949, 5.562, 7.688], [-5.89, 9.999, 7.746], [-1.91, 10.099, 7.791], [-1.871, 5.7, 7.708], [-2.396, 7.698, 8.822], [-2.844, 3.72, 8.807], [-5.759, 7.936, 9.096], [-3.871, 14.038, 8.861], [2.054, 7.878, 8.753], [1.993, 3.936, 9.288], [-1.399, 11.976, 9.164], [0.073, 6.376, 9.624], [-4.092, 10.354, 10.246], [-0.255, 3.909, 10.086], [-1.75, 9.478, 10.26], [-3.905, 5.488, 10.682], [0.684, 8.594, 10.657], [-8.032, 7.551, 10.761], [-6.235, 9.18, 11.262], [-3.867, 7.798, 10.86], [-1.073, 1.909, 11.11], [0.449, 10.984, 11.112], [-1.598, 7.069, 11.335], [1.467, 5.671, 11.385], [-4.14, 12.569, 11.386], [-1.801, 11.806, 11.497], [0.136, 4.018, 12.624], [-3.06, 10.054, 12.636], [-2.331, 5.079, 12.646], [-0.539, 8.788, 12.699], [1.915, 7.731, 12.656], [-4.875, 5.966, 12.77], [-3.361, 14.799, 12.846], [-5.391, 10.924, 12.803], [-5.182, 8.396, 13.543], [1.721, 10.354, 13.435], [0.216, 1.578, 13.662], [-2.741, 7.554, 13.541], [-0.208, 6.39, 13.644], [-0.684, 11.292, 13.653], [2.276, 5.31, 13.676], [-3.073, 12.427, 13.777], [-1.227, 4.419, 15.079], [0.777, 8.431, 15.096], [-4.216, 10.387, 15.086], [-2.12, 14.312, 15.204], [1.176, 3.463, 15.22], [3.211, 7.425, 15.128], [-1.718, 9.395, 15.12], [-3.612, 5.48, 15.043], [0.989, 5.942, 15.964], [-0.993, 1.985, 16.026], [-1.943, 11.813, 16.016], [-3.892, 7.921, 15.974], [-4.353, 12.847, 16.029], [-6.352, 8.898, 15.989], [0.525, 10.885, 16.0], [-1.42, 6.951, 15.901], [-5.369, 10.877, 17.524], [-3.383, 14.808, 17.541], [-0.458, 8.919, 17.542], [-2.389, 5.015, 17.528], [-0.012, 3.964, 17.538], [1.942, 7.87, 17.593], [-2.954, 9.879, 17.522], [-4.883, 5.954, 17.543], [2.21, 5.432, 18.443], [0.237, 1.516, 18.478], [-0.669, 11.385, 18.384], [-2.656, 7.476, 18.402], [-3.182, 12.338, 18.439], [-5.13, 8.418, 18.395], [1.736, 10.368, 18.38], [-0.241, 6.434, 18.38]]}}, {"contact_face": "(10-11)", "contact_strains_percent": [1.4, 0.7], "area_angstrom2": 107.6, "formula": "Ge63Rh85Si70W24", "electron_barrier_eV": 0.82, "hole_barrier_eV": 0.22, "interface_energy_J_per_m2": -0.02, "k_mesh": [6, 2, 1], "largest_force_eV_per_angstrom": 0.112, "relaxation_settled": true, "thickest_mixed_layer_angstrom": 3.4, "contact_atoms": 109, "contact_atoms_over_3.6_angstrom_from_the_semiconductors": 54, "structure_from_the_learned_potential": {"lattice_angstrom": [[3.921, 3.921, 0.0], [-15.682, 11.762, 0.0], [-5.254, 6.474, 39.815]], "species": ["Rh", "Rh", "Rh", "Rh", "Rh", "Rh", "W", "W", "Rh", "W", "Rh", "Rh", "W", "W", "Rh", "Rh", "W", "Rh", "Si", "Rh", "Rh", "Rh", "Rh", "Rh", "Si", "Si", "Rh", "Rh", "Rh", "Rh", "Si", "Si", "Si", "Rh", "Si", "Si", "Rh", "Ge", "Ge", "Ge", "Ge", "Ge", "Ge", "Rh", "Ge", "Si", "Si", "Si", "Si", "Si", "Si", "Si", "Ge", "Ge", "Ge", "Ge", "Ge", "Ge", "Ge", "Si", "Si", "Si", "Si", "Si", "Si", "Si", "Ge", "Ge", "Ge", "Ge", "Ge", "Ge", "Ge", "Si", "Si", "Si", "Si", "Si", "Si", "Si", "Ge", "Ge", "Ge", "Ge", "Ge", "Ge", "Ge", "Si", "Si", "Si", "Si", "Si", "Si", "Si", "Ge", "Ge", "Ge", "Ge", "Ge", "Ge", "Ge", "Si", "Si", "Si", "Si", "Si", "Si", "Si", "Ge", "Ge", "Ge", "Ge", "Ge", "Ge", "Ge", "Si", "Si", "Si", "Si", "Si", "Si", "Si", "Ge", "Ge", "Ge", "Ge", "Ge", "Ge", "Ge", "Si", "Si", "Si", "Si", "Si", "Si", "Si", "Ge", "Ge", "Ge", "Ge", "Ge", "Ge", "Ge", "Si", "Si", "Si", "Si", "Si", "Si", "Si", "Ge", "Rh", "Ge", "Ge", "Rh", "Ge", "Rh", "Ge", "Ge", "Rh", "Rh", "Rh", "Ge", "Rh", "Si", "Si", "Rh", "Si", "Si", "Si", "Rh", "Rh", "Rh", "Rh", "Rh", "Si", "Rh", "W", "Rh", "Rh", "W", "W", "Rh", "Rh", "Rh", "W", "W", "W", "Rh", "Rh", "Rh", "Rh", "Rh", "Rh", "Rh", "Rh", "Rh", "Rh", "Rh", "Rh", "Rh", "Rh", "Rh", "W", "W", "W", "W", "W", "W", "Rh", "Rh", "Rh", "Rh", "Rh", "Rh", "Rh", "Rh", "Rh", "Rh", "Rh", "Rh", "Rh", "Rh", "Rh", "Rh", "Rh", "Rh", "W", "W", "W", "W", "W", "W", "Rh", "Rh", "Rh", "Rh", "Rh", "Rh", "Rh", "Rh", "Rh"], "cartesian_positions_angstrom": [[-10.245, 12.05, -16.109], [-12.177, 10.089, -16.042], [-5.614, 7.474, -15.941], [-0.997, 2.875, -15.931], [-3.659, 9.4, -15.884], [0.936, 4.843, -15.917], [-12.68, 12.468, -15.178], [-3.329, 3.349, -14.973], [-8.083, 7.92, -14.904], [-6.061, 9.92, -14.836], [-1.457, 5.408, -14.802], [-10.704, 14.547, -14.815], [-9.928, 9.721, -14.464], [3.06, 4.581, -14.433], [1.207, 2.532, -14.412], [-5.41, 5.21, -14.301], [-3.447, 7.174, -14.313], [-8.171, 11.953, -14.335], [-10.379, 12.428, -13.755], [-5.99, 7.708, -13.303], [-12.133, 10.713, -13.253], [-3.964, 9.542, -13.138], [-1.144, 2.954, -13.102], [0.626, 5.178, -13.058], [-1.109, 7.147, -12.965], [-14.316, 12.152, -12.985], [-7.883, 9.701, -12.842], [-9.861, 7.703, -12.839], [-3.121, 4.826, -12.823], [-12.373, 13.499, -12.729], [1.243, 3.073, -12.129], [-4.801, 6.292, -12.024], [-8.471, 11.845, -11.974], [3.257, 4.358, -11.808], [-7.74, 7.594, -11.718], [-10.989, 11.911, -11.459], [-2.756, 7.258, -11.313], [-1.141, 5.087, -11.226], [-2.782, 2.785, -11.172], [-11.747, 9.796, -10.5], [-3.941, 9.386, -10.472], [-7.854, 9.662, -10.367], [-11.739, 14.155, -10.35], [-4.279, 4.895, -10.319], [0.273, 2.0, -10.196], [-2.412, 5.925, -9.241], [-9.746, 13.829, -9.064], [-1.815, 2.082, -9.056], [-5.87, 9.722, -9.068], [-5.933, 5.823, -9.047], [-9.825, 9.731, -9.049], [-13.516, 13.732, -8.829], [-1.994, 7.791, -7.664], [-9.798, 11.775, -7.715], [-2.008, 4.027, -7.684], [-9.792, 7.777, -7.651], [-5.902, 7.795, -7.645], [1.952, 4.01, -7.622], [-13.656, 11.753, -7.528], [-7.851, 11.753, -6.274], [-3.942, 7.826, -6.247], [-7.843, 7.833, -6.245], [-0.038, 3.957, -6.266], [-3.951, 3.902, -6.266], [-11.69, 11.76, -6.216], [-0.0, 0.021, -6.23], [-11.762, 9.802, -4.852], [-7.841, 5.881, -4.852], [-7.841, 9.802, -4.852], [0.0, 5.881, -4.852], [-3.921, 5.881, -4.852], [-11.762, 13.722, -4.852], [0.0, 1.96, -4.852], [-5.881, 9.802, -3.465], [-1.96, 5.881, -3.465], [-5.881, 5.881, -3.465], [1.96, 1.96, -3.465], [-1.96, 1.96, -3.465], [-9.802, 9.802, -3.465], [-9.802, 13.722, -3.465], [-9.802, 7.841, -2.079], [-1.96, 7.841, -2.079], [-5.881, 7.841, -2.079], [1.96, 3.921, -2.079], [-1.96, 3.921, -2.079], [-9.802, 11.762, -2.079], [-13.722, 11.762, -2.079], [-3.921, 7.841, -0.693], [0.0, 3.921, -0.693], [-3.921, 3.921, -0.693], [-11.762, 11.762, -0.693], [0.0, 0.0, -0.693], [-7.841, 7.841, -0.693], [-7.841, 11.762, -0.693], [-7.841, 5.881, 0.693], [0.0, 5.881, 0.693], [-3.921, 5.881, 0.693], [-11.762, 13.722, 0.693], [0.0, 1.96, 0.693], [-7.841, 9.802, 0.693], [-11.762, 9.802, 0.693], [-1.96, 5.881, 2.079], [1.96, 1.96, 2.079], [-1.96, 1.96, 2.079], [-9.802, 9.802, 2.079], [-9.802, 13.722, 2.079], [-5.881, 5.881, 2.079], [-5.881, 9.802, 2.079], [-1.96, 7.841, 3.465], [1.96, 3.921, 3.465], [-1.96, 3.921, 3.465], [-9.802, 11.762, 3.465], [-13.722, 11.762, 3.465], [-5.881, 7.841, 3.465], [-9.802, 7.841, 3.465], [0.0, 3.921, 4.852], [-11.762, 11.762, 4.852], [0.0, 0.0, 4.852], [-7.841, 7.841, 4.852], [-7.841, 11.762, 4.852], [-3.921, 3.921, 4.852], [-3.921, 7.841, 4.852], [0.031, 5.901, 6.246], [-11.781, 13.722, 6.237], [0.038, 1.976, 6.249], [-7.903, 9.781, 6.245], [-11.791, 9.774, 6.273], [-3.863, 5.895, 6.205], [-7.835, 5.868, 6.268], [-5.784, 5.883, 7.598], [-1.932, 5.968, 7.632], [-1.914, 2.087, 7.63], [-5.947, 9.713, 7.623], [-9.866, 13.663, 7.66], [1.984, 2.02, 7.684], [-9.849, 9.69, 7.706], [-13.735, 11.745, 9.003], [1.973, 4.074, 9.02], [-1.797, 7.901, 9.034], [-5.889, 7.778, 9.044], [-9.974, 11.664, 9.057], [-1.926, 4.064, 9.041], [-9.902, 7.666, 9.069], [-3.814, 8.477, 10.187], [-7.792, 6.966, 10.45], [0.058, 0.233, 10.445], [0.028, 4.349, 10.466], [-11.922, 11.231, 10.51], [-3.782, 3.83, 10.56], [-8.159, 11.548, 10.615], [-12.542, 13.854, 11.292], [-9.891, 7.485, 11.603], [-9.566, 9.935, 11.898], [-0.909, 2.305, 11.923], [-11.976, 9.429, 12.012], [-5.653, 6.135, 12.031], [0.472, 6.03, 12.13], [-3.266, 7.479, 12.344], [1.579, 3.699, 12.416], [-7.314, 7.692, 12.665], [-3.588, 4.995, 12.624], [-12.2, 12.043, 12.803], [-10.325, 13.708, 12.855], [-15.353, 12.046, 12.89], [-5.773, 9.476, 12.984], [-1.343, 4.88, 13.137], [-7.905, 10.433, 13.638], [-9.281, 8.205, 13.917], [-4.71, 3.519, 13.996], [-13.69, 13.127, 14.144], [-6.5, 5.216, 14.129], [-4.823, 7.569, 14.172], [0.092, 2.944, 14.187], [-10.741, 10.301, 14.308], [2.032, 5.044, 14.363], [-8.701, 12.527, 14.515], [-13.516, 10.863, 15.092], [-2.414, 3.547, 15.255], [-0.51, 5.482, 15.259], [-7.216, 8.142, 15.348], [-5.012, 9.949, 15.407], [-11.42, 12.679, 15.401], [-6.802, 11.894, 15.832], [-4.293, 5.336, 15.751], [2.314, 2.83, 15.9], [0.147, 0.831, 15.936], [-2.589, 7.268, 15.925], [-8.866, 10.034, 16.055], [-6.805, 5.865, 16.855], [-11.305, 10.513, 16.933], [-9.302, 12.461, 16.947], [-0.223, 3.248, 16.901], [-4.89, 7.806, 16.928], [1.706, 5.244, 16.962], [-2.112, 5.104, 17.386], [-11.167, 14.326, 17.422], [-8.642, 7.794, 17.528], [-4.082, 3.186, 17.392], [-13.163, 12.375, 17.426], [-6.659, 9.747, 17.488], [-2.609, 7.586, 18.472], [0.047, 1.06, 18.532], [-9.116, 10.267, 18.605], [-4.55, 5.598, 18.462], [2.019, 3.013, 18.544], [-7.122, 12.194, 18.591], [-4.469, 9.475, 19.064], [-1.85, 2.92, 19.034], [-10.996, 12.121, 19.091], [-6.448, 7.493, 19.057], [0.103, 4.868, 19.036], [-12.917, 10.146, 19.085], [-6.883, 9.974, 20.152], [-4.28, 3.411, 20.052], [-13.412, 12.577, 20.138], [-8.866, 7.997, 20.168], [-2.353, 5.351, 20.05], [-11.455, 14.527, 20.138], [-4.227, 7.246, 20.587], [2.334, 4.622, 20.651], [-10.73, 9.885, 20.709], [-6.159, 5.3, 20.606], [0.392, 2.668, 20.647], [-8.755, 11.872, 20.714], [-4.674, 9.7, 21.716], [-2.055, 3.153, 21.656], [-11.216, 12.32, 21.76], [-6.646, 7.738, 21.699], [-0.11, 5.085, 21.661], [-13.158, 10.372, 21.765], [-6.558, 11.59, 22.299], [-3.941, 5.03, 22.177], [-13.088, 14.185, 22.262], [-8.495, 9.621, 22.267], [-1.994, 6.986, 22.112], [-15.037, 12.223, 22.292], [-8.98, 12.058, 23.402], [-6.372, 5.514, 23.28], [0.134, 2.906, 23.32], [-10.953, 10.086, 23.381], [-4.441, 7.438, 23.248], [2.099, 4.874, 23.335]]}, "structure_relaxed_in_r2scan": {"lattice_angstrom": [[3.921, 3.921, 0.0], [-15.682, 11.762, 0.0], [-5.229, 6.459, 39.735]], "species": ["Rh", "Rh", "Rh", "Rh", "Rh", "Rh", "W", "W", "Rh", "W", "Rh", "Rh", "W", "W", "Rh", "Rh", "W", "Rh", "Si", "Rh", "Rh", "Rh", "Rh", "Rh", "Si", "Si", "Rh", "Rh", "Rh", "Rh", "Si", "Si", "Si", "Rh", "Si", "Si", "Rh", "Ge", "Ge", "Ge", "Ge", "Ge", "Ge", "Rh", "Ge", "Si", "Si", "Si", "Si", "Si", "Si", "Si", "Ge", "Ge", "Ge", "Ge", "Ge", "Ge", "Ge", "Si", "Si", "Si", "Si", "Si", "Si", "Si", "Ge", "Ge", "Ge", "Ge", "Ge", "Ge", "Ge", "Si", "Si", "Si", "Si", "Si", "Si", "Si", "Ge", "Ge", "Ge", "Ge", "Ge", "Ge", "Ge", "Si", "Si", "Si", "Si", "Si", "Si", "Si", "Ge", "Ge", "Ge", "Ge", "Ge", "Ge", "Ge", "Si", "Si", "Si", "Si", "Si", "Si", "Si", "Ge", "Ge", "Ge", "Ge", "Ge", "Ge", "Ge", "Si", "Si", "Si", "Si", "Si", "Si", "Si", "Ge", "Ge", "Ge", "Ge", "Ge", "Ge", "Ge", "Si", "Si", "Si", "Si", "Si", "Si", "Si", "Ge", "Ge", "Ge", "Ge", "Ge", "Ge", "Ge", "Si", "Si", "Si", "Si", "Si", "Si", "Si", "Ge", "Rh", "Ge", "Ge", "Rh", "Ge", "Rh", "Ge", "Ge", "Rh", "Rh", "Rh", "Ge", "Rh", "Si", "Si", "Rh", "Si", "Si", "Si", "Rh", "Rh", "Rh", "Rh", "Rh", "Si", "Rh", "W", "Rh", "Rh", "W", "W", "Rh", "Rh", "Rh", "W", "W", "W", "Rh", "Rh", "Rh", "Rh", "Rh", "Rh", "Rh", "Rh", "Rh", "Rh", "Rh", "Rh", "Rh", "Rh", "Rh", "W", "W", "W", "W", "W", "W", "Rh", "Rh", "Rh", "Rh", "Rh", "Rh", "Rh", "Rh", "Rh", "Rh", "Rh", "Rh", "Rh", "Rh", "Rh", "Rh", "Rh", "Rh", "W", "W", "W", "W", "W", "W", "Rh", "Rh", "Rh", "Rh", "Rh", "Rh", "Rh", "Rh", "Rh"], "cartesian_positions_angstrom": [[-10.269, 12.059, -16.038], [-12.176, 10.092, -16.009], [-5.619, 7.456, -15.887], [-1.041, 2.879, -15.892], [-3.683, 9.402, -15.803], [0.906, 4.835, -15.871], [-12.714, 12.476, -15.13], [-3.368, 3.32, -14.943], [-8.058, 7.923, -14.851], [-6.097, 9.926, -14.774], [-1.5, 5.401, -14.781], [-10.706, 14.551, -14.793], [-9.908, 9.736, -14.392], [3.034, 4.582, -14.402], [1.19, 2.518, -14.348], [-5.426, 5.182, -14.286], [-3.48, 7.194, -14.272], [-8.141, 11.959, -14.292], [-10.351, 12.463, -13.695], [-5.968, 7.721, -13.26], [-12.158, 10.733, -13.286], [-3.92, 9.541, -13.074], [-1.182, 2.905, -13.115], [0.554, 5.198, -13.037], [-1.149, 7.142, -12.897], [-14.319, 12.124, -12.91], [-7.873, 9.705, -12.814], [-9.83, 7.682, -12.824], [-3.163, 4.803, -12.789], [-12.391, 13.478, -12.696], [1.217, 3.11, -12.083], [-4.906, 6.182, -12.015], [-8.488, 11.827, -11.935], [3.277, 4.35, -11.763], [-7.737, 7.608, -11.672], [-10.986, 11.917, -11.421], [-2.898, 7.252, -11.336], [-1.179, 5.035, -11.228], [-2.797, 2.776, -11.133], [-11.739, 9.777, -10.487], [-3.942, 9.362, -10.448], [-7.858, 9.583, -10.298], [-11.719, 14.142, -10.324], [-4.332, 4.82, -10.29], [0.292, 2.018, -10.155], [-2.432, 5.876, -9.27], [-9.73, 13.842, -9.035], [-1.794, 2.08, -9.023], [-5.859, 9.732, -9.034], [-5.945, 5.866, -9.033], [-9.833, 9.739, -9.017], [-13.505, 13.706, -8.808], [-1.982, 7.778, -7.711], [-9.805, 11.782, -7.704], [-2.024, 4.027, -7.653], [-9.787, 7.785, -7.633], [-5.889, 7.804, -7.621], [1.957, 3.999, -7.622], [-13.652, 11.749, -7.498], [-7.85, 11.753, -6.269], [-3.925, 7.824, -6.247], [-7.84, 7.832, -6.235], [-0.033, 3.959, -6.259], [-3.966, 3.902, -6.248], [-11.689, 11.76, -6.197], [0.001, 0.019, -6.222], [-11.762, 9.802, -4.852], [-7.841, 5.881, -4.852], [-7.841, 9.802, -4.852], [0.0, 5.881, -4.852], [-3.921, 5.881, -4.852], [-11.762, 13.722, -4.852], [0.0, 1.96, -4.852], [-5.881, 9.802, -3.465], [-1.96, 5.881, -3.465], [-5.881, 5.881, -3.465], [1.96, 1.96, -3.465], [-1.96, 1.96, -3.465], [-9.802, 9.802, -3.465], [-9.802, 13.722, -3.465], [-9.802, 7.841, -2.079], [-1.96, 7.841, -2.079], [-5.881, 7.841, -2.079], [1.96, 3.921, -2.079], [-1.96, 3.921, -2.079], [-9.802, 11.762, -2.079], [-13.722, 11.762, -2.079], [-3.921, 7.841, -0.693], [0.0, 3.921, -0.693], [-3.921, 3.921, -0.693], [-11.762, 11.762, -0.693], [0.0, 0.0, -0.693], [-7.841, 7.841, -0.693], [-7.841, 11.762, -0.693], [-7.841, 5.881, 0.693], [0.0, 5.881, 0.693], [-3.921, 5.881, 0.693], [-11.762, 13.722, 0.693], [0.0, 1.96, 0.693], [-7.841, 9.802, 0.693], [-11.762, 9.802, 0.693], [-1.96, 5.881, 2.079], [1.96, 1.96, 2.079], [-1.96, 1.96, 2.079], [-9.802, 9.802, 2.079], [-9.802, 13.722, 2.079], [-5.881, 5.881, 2.079], [-5.881, 9.802, 2.079], [-1.96, 7.841, 3.465], [1.96, 3.921, 3.465], [-1.96, 3.921, 3.465], [-9.802, 11.762, 3.465], [-13.722, 11.762, 3.465], [-5.881, 7.841, 3.465], [-9.802, 7.841, 3.465], [0.0, 3.921, 4.852], [-11.762, 11.762, 4.852], [0.0, 0.0, 4.852], [-7.841, 7.841, 4.852], [-7.841, 11.762, 4.852], [-3.921, 3.921, 4.852], [-3.921, 7.841, 4.852], [0.021, 5.898, 6.236], [-11.788, 13.722, 6.226], [0.032, 1.972, 6.24], [-7.895, 9.784, 6.239], [-11.791, 9.777, 6.266], [-3.881, 5.896, 6.188], [-7.826, 5.872, 6.268], [-5.784, 5.891, 7.596], [-1.954, 5.948, 7.593], [-1.924, 2.067, 7.607], [-5.935, 9.721, 7.611], [-9.869, 13.687, 7.638], [1.978, 2.011, 7.659], [-9.842, 9.716, 7.685], [-13.725, 11.756, 9.011], [1.956, 4.053, 8.998], [-1.847, 7.88, 8.992], [-5.903, 7.799, 9.044], [-9.976, 11.689, 9.03], [-1.957, 4.043, 9.005], [-9.936, 7.688, 9.042], [-3.826, 8.517, 10.188], [-7.805, 7.004, 10.409], [0.041, 0.218, 10.424], [-0.002, 4.351, 10.403], [-11.898, 11.266, 10.501], [-3.835, 3.808, 10.474], [-8.114, 11.648, 10.527], [-12.565, 13.887, 11.337], [-9.88, 7.528, 11.616], [-9.417, 9.96, 11.925], [-0.972, 2.278, 11.91], [-11.901, 9.483, 11.994], [-5.702, 6.05, 12.033], [0.406, 6.036, 12.066], [-3.339, 7.485, 12.346], [1.467, 3.712, 12.357], [-7.23, 7.798, 12.603], [-3.571, 4.966, 12.514], [-12.093, 12.112, 12.831], [-10.25, 13.802, 12.85], [-15.367, 12.097, 12.918], [-5.686, 9.534, 12.973], [-1.352, 4.92, 13.194], [-7.796, 10.444, 13.721], [-9.233, 8.108, 13.932], [-4.672, 3.603, 14.014], [-13.677, 13.12, 14.112], [-6.498, 5.223, 14.164], [-4.859, 7.633, 14.215], [0.065, 2.941, 14.176], [-10.649, 10.341, 14.304], [1.99, 5.021, 14.35], [-8.618, 12.578, 14.502], [-13.526, 10.817, 15.176], [-2.384, 3.509, 15.246], [-0.523, 5.52, 15.292], [-7.249, 8.122, 15.373], [-5.061, 9.94, 15.467], [-11.479, 12.68, 15.445], [-6.823, 11.925, 15.896], [-4.298, 5.34, 15.811], [2.259, 2.802, 15.93], [0.103, 0.815, 15.902], [-2.588, 7.276, 15.958], [-8.871, 10.009, 16.076], [-6.832, 5.851, 16.862], [-11.32, 10.509, 16.936], [-9.341, 12.46, 16.913], [-0.245, 3.243, 16.884], [-4.889, 7.776, 16.952], [1.71, 5.216, 16.952], [-2.117, 5.084, 17.376], [-11.201, 14.328, 17.439], [-8.662, 7.8, 17.55], [-4.079, 3.167, 17.411], [-13.171, 12.341, 17.421], [-6.677, 9.738, 17.504], [-2.597, 7.563, 18.473], [0.046, 1.051, 18.507], [-9.123, 10.257, 18.608], [-4.556, 5.58, 18.482], [2.005, 3.003, 18.56], [-7.145, 12.184, 18.599], [-4.473, 9.457, 19.069], [-1.859, 2.911, 19.026], [-11.016, 12.12, 19.094], [-6.455, 7.489, 19.053], [0.097, 4.851, 19.031], [-12.935, 10.121, 19.067], [-6.899, 9.963, 20.165], [-4.289, 3.38, 20.06], [-13.421, 12.556, 20.125], [-8.863, 7.986, 20.169], [-2.347, 5.338, 20.062], [-11.461, 14.524, 20.141], [-4.225, 7.239, 20.57], [2.338, 4.627, 20.631], [-10.747, 9.877, 20.679], [-6.169, 5.29, 20.594], [0.39, 2.664, 20.629], [-8.778, 11.861, 20.698], [-4.68, 9.673, 21.7], [-2.059, 3.137, 21.656], [-11.232, 12.3, 21.745], [-6.647, 7.721, 21.675], [-0.098, 5.075, 21.653], [-13.176, 10.36, 21.747], [-6.574, 11.579, 22.262], [-3.936, 4.997, 22.156], [-13.098, 14.174, 22.237], [-8.521, 9.615, 22.243], [-1.998, 6.989, 22.112], [-15.034, 12.228, 22.264], [-9.004, 12.027, 23.371], [-6.385, 5.497, 23.26], [0.158, 2.898, 23.325], [-10.974, 10.068, 23.339], [-4.438, 7.416, 23.232], [2.12, 4.862, 23.318]]}}], "notes_on_the_results": {"notes": ["in all of its cells the two crystals have mixed, so the interface isn't abrupt: the barrier there is that of the mixed layer found, and not of the contact's own crystal and face, and the interface energy includes the heat of that reaction, as far as this thin cell and short search let it go", "the search could add or remove atoms at the chemical potentials given, as if from a reservoir, and the interface energy includes what that gained; had the two crystals been their only source, with pure elements left over, the same cells would give −0.15 J/m², or less if those elements reacted in turn"]}, "run_times": ["structure search with the learned potential PET-MAD, 4 runs (183 to 242 atoms): 1,142 to 1,519 s each on 16 vCPUs (AMD EPYC).", "r²SCAN relaxation in our DFT code, 2 runs (183 to 197 atoms): 354 to 1,078 s each on 16 vCPUs (AMD EPYC).", "r²SCAN single point in our DFT code (197 atoms): 524 s on 60 vCPUs (AMD EPYC).", "r²SCAN single point in our DFT code, 2 runs (183 to 242 atoms): 256 to 343 s each on 60 vCPUs (AMD EPYC, Intel Xeon).", "r²SCAN relaxation in our DFT code (242 atoms): 449 s on 60 vCPUs (Intel Xeon)."]}